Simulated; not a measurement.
{"formula": "CsGdZnSe3", "space_group": "Cmcm", "property": "magnetic ground state among collinear orders", "method": {"name": "r²SCAN+rVV10", "program": "dft", "known_error": "On compounds whose moments are Gd's in our tests, it told rightly whether a magnet has a net moment or is an antiferromagnet in 74 of 88, and gave a net moment to 14 of the 68 antiferromagnets. Its competing phases and elements may have used one too. Put on one zero, their energies agreed within 0.13 meV per atom in nine of ten, but about one magnetic run in fifty ended in another state."}, "notes": ["The moments are spins alone, and a site's is that within a sphere whose radius is about 0.4 of its atom's shortest bond.", "The gap in r²SCAN+rVV10 is typically 20 to 30% too narrow, by our tests."], "caution": "Some of these results are doubtful; see the notes after them.", "values": {"magnetic_order": "antiferromagnetic", "kind_of_order_is_decided_in_this_method": true, "net_moment_μB_per_formula_unit": 0.0, "site_moments_μB": {"Gd": [6.98, -6.98]}, "list_of_orders": [{"order": "the ground state's order (spins opposed in all of the Gd–Gd pairs at 4.16 Å, all at 5.50 Å and half at 8.16 Å)", "energy_meV_per_magnetic_atom": -2.5}, {"order": "spins opposed in all of the Gd–Gd pairs at 4.16 Å, half at 5.50 Å and half at 8.16 Å", "energy_meV_per_magnetic_atom": -1.9}, {"order": "spins opposed in none of the Gd–Gd pairs at 4.16 Å, all at 5.50 Å and none at 8.16 Å", "energy_meV_per_magnetic_atom": -1.2}, {"order": "spins opposed in all of the Gd–Gd pairs at 4.16 Å, none at 5.50 Å and half at 8.16 Å", "energy_meV_per_magnetic_atom": -1.2}, {"order": "parallel spins", "energy_meV_per_magnetic_atom": 0}]}, "structure": {"cell": {"a": 4.159, "b": 15.771, "c": 10.997}, "sites": [["Cs", "4c", 0, 0.2592, 0.25], ["Gd", "4a", 0, 0, 0], ["Zn", "4c", 0, 0.5407, 0.25], ["Se", "4c", 0, 0.9459, 0.25], ["Se", "8f", 0, 0.38, 0.5608]], "relaxed_in": "r²SCAN+rVV10", "starting_structure": "a measured one from the Crystallography Open Database"}, "ground_state": {"method": "r²SCAN+rVV10", "program": "dft", "energy_above_hull_meV_per_atom": 0}, "notes_on_the_results": {"notes": ["By their coarse meshes of k-points, the list's energies can be several meV off.", "Spins are opposed in all of the Gd–Gd pairs at 4.16 Å and in all at 5.50 Å. The spins form alternating (112) layers, 3.2 Å apart. The pairs that Se bridges at over 140° are Gd–Se–Gd at 5.50 Å (146°), all opposed.", "This is the lowest state found from nine collinear starts. The list's distances and energies, per Gd, are from rougher runs with fewer k-points, on the structure relaxed from parallel spins. With the full k-points, and relaxed only where that promised a gain, this state lies 2.3 meV per Gd below parallel spins. Relaxing this order promised next to no gain, so its structure is the one to which the parallel start relaxed. The list leaves out further states, from −1.2 up."]}}